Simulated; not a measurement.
{"formula": "PrLuSe3", "space_group": "Cmcm", "property": "relaxed structure and ground state", "method": {"name": "OFR2", "program": "VASP 6.6.1", "in_general": "The crystal is relaxed with density functional theory in VASP, a plane-wave PAW code, using OFR2, a meta-GGA functional that takes the density's Laplacian in place of the orbitals' kinetic energy, with spin. DFT starts from a learned potential's guess (PET-MAD or PET-OMat) where that lies near the starting structure, and from the starting structure too where the guess goes far. A few collinear magnetic orders are tried wherever a moment survives, and the relaxation keeps the starting symmetry unless such an order lowers it. All this is at 0 K, for perfectly ordered crystals, without zero-point energy, spin–orbit coupling, a Hubbard U or long-range dispersion forces. VASP gives the energies, forces and stresses, and our own optimiser moves the atoms and the cell, with the stress corrected for the finite cutoff. In our tests 14 of 17 magnets with up to four atoms gave a result, for 4 to 38 core-hours each, and most larger ones hadn't after three hours on 16 CPUs. Its stress missed its energy's slope by enough to move the volumes of elemental H, Mn and Fe by 4 to 5%, and its forces on Zr were noisy by up to 0.08 eV/Å. Two elements that it doesn't take here converged in it to energies that seem too low by over 0.1 eV per atom, and a compound could do the same.", "caveats": ["Holding 4f in the core can leave false steps in formation energy against La and Lu, which keep it in the valence. We haven't measured them in OFR2. A frozen 4f shell overstates the lanthanides' contraction. In our r²SCAN tests against measured cells, insulators' volumes were typically 2% too large with Pr or Nd and 1 to 2% too small with Dy to Tm, against 0.5% too large with Y, La or Lu.", "In our tests this functional took one or more elements, which it isn't run on, to energies that seem too low by over 0.1 eV per atom. A compound could do the same.", "Our PAW files hold the 4f electrons of Pr in the core, as those of a trivalent ion, so its 4f moments and levels are left out unless a method treats that shell by name."]}, "notes": ["Pr is calculated as trivalent, with its 4f electrons held in the core, so their moment and levels are left out.", "Holding 4f in the core can leave false steps in formation energy against La and Lu, which keep it in the valence. We haven't measured them in OFR2. A frozen 4f shell overstates the lanthanides' contraction. In our r²SCAN tests against measured cells, insulators' volumes were typically 2% too large with Pr or Nd and 1 to 2% too small with Dy to Tm, against 0.5% too large with Y, La or Lu."], "structure": {"cell": {"a": 3.997, "b": 12.957, "c": 9.866}, "sites": [["Pr", "4c", 0, 0.2519, 0.25], ["Lu", "4a", 0, 0, 0], ["Se", "4c", 0, 0.9157, 0.25], ["Se", "8f", 0, 0.3567, 0.5609]], "relaxed_in": "OFR2", "starting_structure": "a measured one from the Crystallography Open Database", "before_relaxation": {"space_group": "Cmcm", "cell": {"a": 4.005, "b": 12.996, "c": 9.865}, "sites": [["Pr", "4c", 0, 0.2518, 0.25], ["Lu", "4a", 0, 0, 0], ["Se", "4c", 0, 0.9135, 0.25], ["Se", "8f", 0, 0.3562, 0.5623]]}}, "values": {"volume_Å3_per_atom": 25.55, "density_g_per_cm3": 7.19, "formation_energy_eV_per_atom": -2.011, "band_gap_eV": 0.51, "least_direct_gap_eV": 0.96, "magnetic_order_without_4f_moments": "none"}, "measured": ["Measured at 193 K: a = 4.005 Å, b = 12.996 Å and c = 9.865 Å (Jin et al., Inorganic Chemistry, 2007; COD 4338939). The relaxed volume is 0.5% smaller. In the measured cell, the relaxed fractional coordinates put every atom within 0.03 Å of its measured place."], "notes_on_the_results": {"notes": ["Relaxed PrLuSe₃: space group Cmcm, 10 atoms in the primitive cell, 25.55 Å³ per atom, 7.19 g/cm³", "Neighbours: Pr has 8 Se (2 at 2.92, 4 at 3.07 and 2 at 3.35 Å). Lu has 6 Se (2 at 2.70 and 4 at 2.79 Å) [LuSe₆ octahedron, angles 86 to 94°]. Se1 has 2 Lu at 2.70 Å and 2 Pr at 2.92 Å. Se2 has 2 Lu at 2.79 Å (91° apart) and 3 Pr (2 at 3.07 and 1 at 3.35 Å). The shortest Pr–Pr distance is 4.00 Å and Lu–Lu 4.00 Å.", "Formation energy: −2.011 eV per atom, from double hcp Pr (space group P6_3/mmc), hcp Lu (space group P6_3/mmc) and trigonal Se (space group P3_121).", "Magnetism: no moments survive from a start with parallel spins. Pr's 4f moment is left out, since its 4f electrons are held in the core.", "Band gap (OFR2): 0.51 eV, indirect, from Γ to the zone-boundary point k = (0, 1, 0). The least direct gap is 0.96 eV, at a point near k = (0, 0.67, 0). Here k is in the reciprocal axes of the conventional cell."]}, "run_times": {"this_calculation": ["VASP, OFR2 single point (10 atoms, 24 k-points, spin-polarised, light settings): 4.7 min on 4 vCPUs (AMD EPYC).", "VASP, OFR2 single point (10 atoms, 96 k-points): 3.4 min on 16 vCPUs (AMD EPYC).", "The learned potential PET-OMat, finite-difference Hessian to precondition DFT's relaxation (10 atoms): 7 s on 4 vCPUs (AMD EPYC).", "VASP, OFR2 relaxation (10 atoms, 48 k-points, 3 steps): 5.7 min on 16 vCPUs (AMD EPYC).", "VASP, OFR2 single point with band energies (10 atoms, 96 k-points, bands at 114 k-points): 7.4 min on 16 vCPUs (AMD EPYC).", "Together these used 4.7 vCPU-hours."]}}